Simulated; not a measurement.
{"formula": "InP", "space_group": "F-43m", "property": "point defect", "of": {"defect": "interstitial Ag"}, "method": {"name": "r²SCAN+rVV10 supercell at one k-point, searched from several starting structures in PBEsol, corrected for its size, and set against HSE06's band edges, with the energies of the states that are stable or nearly so from a larger supercell of 128 atoms", "program": "VASP 6.6.1, with our DFT code for the band edges and the permittivity, and pydefect 0.10.1 for the correction", "known_error": "Twenty-nine levels of Ti to Cu, nearly all in tetrahedral semiconductors, were 0.2 eV from measured ones on average, but both in gaps of over 3.5 eV were 0.8 too high; formation energies were 0.5 eV off for Schottky and Frenkel pairs, nearly all in halides, and a like calculation of neutral oxygen vacancies was 0.8 eV off; those tests had no larger supercell and no 4d or 5d guest."}, "notes": ["Charges from +3 to −1 were calculated, in a supercell of 54 atoms whose images lie 12.5 Å apart. There, at one mean-value k-point, away from Γ, VASP relaxed 13 defect structures with PBEsol, and then, with r²SCAN+rVV10, the best at each charge that the defect held. A relaxation stops, often at its first step in the second functional, once it is predicted to gain under 4 meV more in the first or 8 meV in the second, and that gain is counted. One that runs out of steps may have up to 50 meV left. The size correction (after Kumagai and Oba) uses a static permittivity of 12.5.", "Where Ag has a partly filled d or f shell, its levels are less sure, since r²SCAN misplaces such a shell.", "Only its likeliest places were calculated, so a lower one may have been missed. Only the nearest neighbours are listed, so longer bonds may be left out."], "caution": "Some of these results are doubtful; see the notes after them.", "structure": {"cell": {"a": 5.886}, "sites": [["In", "4a", 0, 0, 0], ["P", "4c", 0.25, 0.25, 0.25]], "relaxed_in": "r²SCAN+rVV10", "starting_structure": "a measured one from the Crystallography Open Database"}, "values": {"host_band_gap_eV": 1.42, "stable_charges": [1, 0], "transition_levels": [{"charges": "+1/0", "above_valence_band_eV": 1.41, "below_conduction_band_eV": 0.01, "kind": "shallow donor"}], "formation_energy_with_fermi_level_at_valence_band_top_eV": {"+1": 0.6, "0": 2.01}, "formation_energy_with_fermi_level_in_mid_gap_eV": 1.31, "growth_for_these_energies": {"favours_the_defect": "most", "chemical_potentials_from_elements_at_0_K_eV": {"Ag": 0.0}, "in_equilibrium_with": ["elemental Ag"]}}, "ground_state": {"method": "r²SCAN+rVV10", "program": "our DFT code", "energy_above_hull_meV_per_atom": 0, "magnetic_order": "none"}, "notes_on_the_results": {"notes": ["Aligned by the mean electrostatic potential, HSE06's valence-band top lies 0.23 eV below r²SCAN+rVV10's, and its conduction-band bottom 0.12 eV above r²SCAN+rVV10's, whose gap is 1.06 eV with the supercell's settings. Unless it is said below, a deep level stays put while those edges move, so its depth changes by that edge's shift.", "With r²SCAN+rVV10, VASP also relaxed the states that are stable or nearly so in a larger supercell, of 128 atoms whose images lie 16.6 Å apart, and corrected them likewise. That changed their energies by −0.02 eV at +1. The results include those changes, while the structures and any other state's energy are the first cell's. Counting from the valence-band top, the first cell alone gave (+1/0) shallow, under 0.01 eV from the conduction-band bottom by a hydrogen-like model.", "The level (+1/0) is shallow: no deeper state of its electron was found by a search that began in PBEsol, and a hydrogen-like model with a calculated band mass of 0.097 free-electron masses binds it by under 0.01 eV.", "At a charge of +1, it has 4 P at 2.57 to 2.61 Å and 6 In at 2.96 to 3.09 Å.", "With the Fermi level at the valence-band top, the formation energy is 5.65 eV at a charge of −1. By these runs that charge is never stable, and in a larger cell the defect may not keep it.", "The functionals r²SCAN+rVV10, HSE06 and DD-RSH-CAM agree that this defect can turn positive (a donor level), and that it is stable at a charge of +1 and 0. A level counts here however deep it is, and needn't dope the crystal. The one level that can be compared is (+1/0): r²SCAN+rVV10, HSE06 and DD-RSH-CAM make it shallow by the same hydrogen-like model, and differ by 1% of the gap. These results aren't independent: each hybrid starts from r²SCAN+rVV10's structures and spins and tries no other charge, and r²SCAN+rVV10 takes HSE06's band edges.", "Across a series of dopants between the atoms in this crystal, r²SCAN+rVV10, HSE06 and DD-RSH-CAM agree on the trend of the levels that all three give as values. Among 13 dopants, 31 pairs of those levels have the same charges and lie at least 5% of the gap apart in some functional, and all three put 31 of these pairs in the same order. That leaves out any level that one of them doesn't settle, on which they may agree less. On whether a dopant can turn positive, negative, both or neither anywhere in the gap, they agree for 12 of the 13 whose stable charges all three give.", "The remaining notes are on the crystal's structure and ground state.", "At its size, the gap in r²SCAN+rVV10 is typically 20 to 40% too narrow, by our tests, and can be under half the real one."]}, "run_times": {"this_property": ["Our DFT code, r²SCAN single point, 2 runs (2 atoms): 2 s (6×6×6 k-mesh) and 3 s (9×9×9 k-mesh) on 4 vCPUs (Intel Xeon).", "Our DFT code, r²SCAN single point with band energies, 3 runs (2 atoms): from 4 s (7×7×7 k-mesh, bands at 4 k-points) to 7 s (6×6×6 k-mesh, bands at 45 k-points) on 4 vCPUs, summing to 17 s.", "Our DFT code, HSE06 single point with band energies (2 atoms, 7×7×7 k-mesh, bands at 2 k-points): 11 s on 16 vCPUs (AMD EPYC).", "Our DFT code, r²SCAN DFPT Γ-point phonons, permittivity and Born charges with their ground state (2 atoms, 432 k-points, 2,000-point k-mesh for the density and further k-points of its own for the field's response): 14 s on 4 vCPUs (AMD EPYC).", "pydefect, finite-size charge corrections, 20 runs: 2 to 3 s each on 4 vCPUs, summing to 48 s.", "Its runs, timed or not, include those on the perfect crystal, and any on an element, but not those behind its hull of competing phases."]}}